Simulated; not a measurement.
{"formula": "PbPdBr5", "space_group": "C2/c", "property": "orbital make-up of the electronic states", "method": {"name": "r²SCAN+rVV10, with Löwdin's projections of the states", "program": "our DFT code", "known_error": "In our tests on 61 crystals, our DFT code and VASP agreed within 0.05 eV on a centre and 1 point on a share nine times in ten, but another choice of orbitals often changes a share by 10 to 60% of itself, and typically moves a centre by 0.1 eV, or by 0.3 for an early metal's d and 0.7 for a metal's p."}, "notes": ["Our DFT code projects the states on free atoms' orbitals, made orthogonal by Löwdin's method, and our own script averages over energy, so counts and shares are approximate.", "A shell's centre is the mean energy of the middle 80% of its filled states, over all its element's atoms, and its marks are the means around their 10% and 90% points. Its count includes its share of the bonds, so a formally empty shell has one too.", "Energies are from the valence-band top, and states are counted down to −12 eV, or −17 for Pb 6s, Pb 6p and Br 4p. A shell may have gaps between its marks, so its centre is a mean and needn't be a level. Weight in a distant band can pull a mark far out, and the centre too.", "The shares of the highest filled and the lowest empty state are means over any states that are degenerate with them. Those within 0.3 eV can differ, since a flatter band nearby can outweigh that state.", "The rest of the states lies in shells that aren't named, such as most elements' outer s, or in no orbital, as between the atoms. Most metals' empty p shells aren't projected on, so their neighbours' counts and shares take in part of that weight.", "These states are calculated without spin–orbit coupling, which would split Br 4p and Pb 6p, and could mix or swap the make-up of the band edges.", "The remaining notes are on the crystal's structure and ground state.", "The ground state leaves out spin–orbit coupling, which may narrow or close its gap.", "Without spin–orbit coupling, the gap in r²SCAN+rVV10 of a compound of Pb, Bi or Po can be far wider than the real one, as it is in PbTe and Bi₂Te₃.", "r²SCAN+rVV10 can choose the wrong magnetic order, or give one to a crystal that really has none."], "caution": "The crystal's structure or ground state is in some doubt; see the notes after the results.", "structure": {"cell": {"a": 9.326, "b": 9.983, "c": 9.86, "beta": 111.53}, "sites": [["Pb", "4e", 0, 0.068, 0.25], ["Pd", "4c", 0.25, 0.25, 0], ["Br", "4e", 0, 0.7627, 0.25], ["Br", "8f", 0.0744, 0.3233, 0.1199], ["Br", "8f", 0.2177, 0.0131, 0.06]], "relaxed_in": "r²SCAN+rVV10", "starting_structure": "a calculated one from the Alexandria database"}, "values": {"filled_shells": {"Pb 6s": {"electrons_per_atom": 2.0, "centre_eV": -7.29, "lower_mark_eV": -8.0, "upper_mark_eV": -1.9}, "Pb 6p": {"electrons_per_atom": 1.3, "centre_eV": null, "lower_mark_eV": null, "upper_mark_eV": -1.8}, "Pd 4d": {"electrons_per_atom": 8.7, "centre_eV": -3.37, "lower_mark_eV": -4.9, "upper_mark_eV": -1.2}, "Br 4p": {"electrons_per_atom": 5.3, "centre_eV": -2.51, "lower_mark_eV": -4.7, "upper_mark_eV": -1.0}}, "shares_within_0.3_eV_of_the_valence_band_top_percent": {"Br 4p": 62, "Pd 4d": 34, "the rest": 4}, "shares_within_0.3_eV_of_the_conduction_band_bottom_percent": {"Br 4p": 57, "Pd 4d": 39, "the rest": 4}, "shares_of_the_highest_filled_state_percent": {"Br 4p": 63, "Pd 4d": 33, "the rest": 4}, "shares_of_the_lowest_empty_state_percent": {"Br 4p": 55, "Pd 4d": 40, "the rest": 4}}, "ground_state": {"method": "r²SCAN+rVV10", "program": "our DFT code", "energy_above_hull_meV_per_atom": 36, "magnetic_order": "antiferromagnetic", "kind_of_order_is_decided_in_this_method": false}, "notes_on_the_results": {"notes": ["Part of Pb 6p lies far down, among the s bands, which pull its lower mark down to −14.5 eV, and can pull its centre too, which comes out at −4.25 eV, so neither is given as a value.", "The remaining notes are on the crystal's structure and ground state.", "The magnetic order is undecided, since the lowest states are too close to rank with confidence."]}, "run_times": {"this_property": ["Our DFT code, r²SCAN+rVV10 single point with density of states, 2 runs (28 atoms, 252-point k-mesh for the density of states, spin-polarised): 3.6 min (4×4×4 k-mesh) and 4.5 min (6×6×6 k-mesh) on 16 vCPUs (Intel Xeon)."]}}